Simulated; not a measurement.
{"formula": "LiPm2OsO6", "space_group": "P2_1/c", "property": "band gap", "method": {"name": "HSE06, without phonons or spin–orbit coupling", "program": "our DFT code", "known_error": "In our one test on a magnet of a 4d or 5d metal HSE06's gap was about 2 eV wider than the measured one, and in 44 magnetic insulators of 3d metals it missed by 0.7 eV on average."}, "notes": ["Whether the gap is direct is judged in the zone of the magnetic cell, which is twice as large as the crystal's primitive cell and folds its bands.", "Real 4f levels can lie within the gap, and absorb light below it.", "Spin–orbit coupling, which is left out, may change this gap.", "The remaining notes are on the crystal's structure and ground state.", "Pm is calculated as trivalent, with its 4f electrons held in the core, so their moment and levels are left out. Its PAW file is pslibrary's, regenerated with an added f projector that was set by agreement with VASP.", "A non-collinear magnetic order, of which none was calculated, may be lower.", "The ground state's values with spin–orbit coupling are our DFT code's without it, plus the changes that VASP finds in r²SCAN, since our DFT code can't add it with our PAW files that hold 4f electrons in the core.", "The magnetic orders were compared without spin–orbit coupling, which is strong on Os, and can change which is lowest.", "r²SCAN can choose the wrong magnetic order, or give one to a crystal that really has none."], "caution": "The crystal's structure or ground state is in some doubt; see the notes after the results.", "values": {"band_gap_eV": 2.42, "gap_type": "direct", "least_direct_gap_eV": 2.42, "band_gap_with_spin_orbit_eV": null}, "structure": {"cell": {"a": 5.399, "b": 5.765, "c": 9.353, "beta": 124.63}, "sites": [["Li", "2a", 0, 0, 0], ["Pm", "4e", 0.2314, 0.0712, 0.7488], ["Os", "2d", 0.5, 0, 0.5], ["O", "4e", 0.1548, 0.1854, 0.4517], ["O", "4e", 0.2665, 0.7112, 0.4465], ["O", "4e", 0.3548, 0.0315, 0.2554]], "relaxed_in": "r²SCAN", "starting_structure": "a calculated one from the Alexandria database"}, "ground_state": {"method": "r²SCAN", "program": "our DFT code", "energy_above_hull_meV_per_atom": 0, "band_gap_eV": 1.21, "band_gap_with_spin_orbit_eV": 1.08, "magnetic_order_without_4f_moments": "antiferromagnetic"}, "notes_on_the_results": {"notes": ["HSE06 with spin–orbit coupling isn't set up here for magnets. The change that the coupling makes in VASP's r²SCAN would leave a gap of 2.29 eV, but what it does to this partly filled shell there needn't hold in HSE06.", "The remaining notes are on the crystal's structure and ground state.", "The ground state's band edges weren't searched for again with spin–orbit coupling, so its gap with that may be too wide."]}, "run_times": {"this_property": ["Our DFT code, HSE06 single point (40 atoms, 16 k-points, spin-polarised): 7.7 min on 32 vCPUs (Intel Xeon)."]}}